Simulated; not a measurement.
{"formula": "NaSrCuS2", "space_group": "P2/c", "property": "refractive index and optical absorption", "method": {"name": "r²SCAN by independent particles, moved to HSE06's gap, without excitons, local fields, phonons or spin–orbit coupling", "program": "dft", "known_error": "In our tests on 54 crystals with direct gaps over 1.2 eV, it missed the refractive index measured below the gap by 3% on average, while Abbe numbers were about a quarter too high, and absorption near the edge was often only half the measured."}, "notes": ["The onsets share the error of HSE06's gap. In our tests on 80 compounds of Cu or Ag, HSE06 missed the measured gap by 0.35 eV on average, and was usually too narrow.", "The remaining notes are on the crystal's structure and ground state.", "r²SCAN puts Cu's and Ag's filled d levels too high, so such a compound's gap is typically 0.6 to 1.1 eV too narrow, and can close."], "structure": {"cell": {"a": 6.883, "b": 4.595, "c": 7.626, "beta": 103.11}, "sites": [["Na", "2e", 0, 0.4705, 0.25], ["Sr", "2f", 0.5, 0.7709, 0.25], ["Cu", "2a", 0, 0, 0], ["S", "4g", 0.2633, 0.2593, 0.0394]], "relaxed_in": "r²SCAN", "starting_structure": "a calculated one from the Alexandria database"}, "values": {"refractive_index_at_long_wavelengths": 2.08, "electronic_permittivity": 4.31, "refractive_index_at_589_nm": 2.16, "refractive_index_at_589_nm_by_polarisation": {"along c": 2.08, "along b": 2.18, "perpendicular to the bc plane": 2.22}, "birefringence_at_long_wavelengths": 0.117, "birefringence_at_589_nm": 0.132, "abbe_number": 17, "onset_of_direct_absorption_at_1_per_μm_eV": 3.93, "onset_above_band_gap_eV": 0.53, "onset_of_direct_absorption_at_10_per_μm_eV": 4.24, "direct_absorption_at_589_nm_per_μm": 0, "efficiency_of_an_ideal_solar_cell_0.5_μm_thick_by_direct_absorption_percent": 0.1}, "ground_state": {"method": "r²SCAN", "program": "dft", "energy_above_hull_meV_per_atom": 61, "magnetic_order": "none"}, "notes_on_the_results": {"notes": ["Every transition is moved up by 0.92 eV, which makes the least direct gap 3.91 eV, as in HSE06. The band gap in HSE06 is 3.40 eV, and without phonons nothing is absorbed between the two.", "The transition across r²SCAN's least direct gap, at Γ, is allowed: its Kane energy 2|p|²/m is 2.29 eV, as a mean over polarisations. That is summed over the 2 transitions within about 0.03 eV of the lowest.", "Some polarisation reaches 1 per μm at 3.92 eV, and at 4.06 eV all of them do, a spread of 0.15 eV. The first polarisation lies at 37° from a and the last at 29° from c, 84° apart.", "Up to 11 eV, the mean ε₂, smoothed by 0.1 eV, has a peak of 6.3 at 6.7 eV."]}, "run_times": {"this_property": ["HSE06 single point with band energies (10 atoms, 50 k-points, bands at 8 k-points): 19 s on 16 vCPUs (Intel Xeon).", "r²SCAN single point with independent-particle optics (10 atoms, 72 k-points, 36-point k-mesh for the optics, 104 bands, k·p interpolation between the k-points): 42 s on 4 vCPUs (Intel Xeon).", "r²SCAN single point with independent-particle optics (10 atoms, 72 k-points, 1 k-point for the optics, 30 empty bands): 16 s on 4 vCPUs (Intel Xeon).", "Together these used 8.9 vCPU-minutes."]}}